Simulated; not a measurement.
{"film": "amorphous In–Ga–Zn oxide (In:Ga:Zn = 2:1:3)", "defect": "one added H", "method": "Plane-wave PAW DFT in VASP 6.6.1, with the potentials In_d, Ga_d_GW, Zn, O and H, at 450 eV, in a periodic amorphous cell of about 72 metal atoms, made self-consistent at the one k-point (¼, ¼, ¼). Each run begins with a rough one in PBEsol, which in a charged cell gives a BRMIX warning, as it starts from neutral atoms. Every run is a single point at a structure that r²SCAN relaxed in our DFT code, in a cell that a learned potential had quenched. A defect's structure is a minimum from a search about one site. It needn't be the lowest there, nor its charge the stable one. The cell has one defect for about 100 O, and a uniform background cancels any charge. Its O are matched to the perfect film's by the least movement, which also names any vacant site, and a distance from the defect is from the nearest of that site and its H. r²SCAN and LAK are meta-GGAs, and HSE06 is a screened hybrid. A quadrupole coupling, as NMR sees it, is C_Q = eQV_zz/h, where V_zz is the largest principal value in size of the electric field gradient at the nucleus, with the atoms at rest and no spin. η is that tensor's asymmetry, from 0 to 1, and near 1 the sign of C_Q means little. Q is 2.85783 for ²H, −25.58 for ¹⁷O, 772 for ¹¹⁵In, 107 for ⁷¹Ga and 122 for ⁶⁷Zn, in mb (Pyykkö, Mol. Phys. 116, 1328, 2018), the last good to 8%. The cores are frozen, so their polarisation is left out. The atoms described are any H, any hydroxyl's O, the nearest metal to any H on metal and, where electrons are trapped, the nearby metal or pair of metals whose spheres gain most s electrons in r²SCAN. Beside an H, those must also match the metals that hold the electrons in our DFT code. If that leaves no O or no metal, the most changed one is added, which is that within 4 Å whose 1s level the defect moves most, up or down. In, Ga and Zn count as bonded to O within 2.65, 2.35 and 2.5 Å, and to H within 2.45, 2.2 and 2.25, and H to O within 1.3.", "film's_making": "The film is modelled by 7 cubic, periodic and stoichiometric cells of 162 atoms, with no surface and no hydrogen of their own. A learned potential cooled each from a melt, at 10 K/ps from 1,900 to 700 K, at no pressure. 3 more of this film's cells were dropped for beginning to crystallise. r²SCAN relaxed the cells to zero pressure, though a cube keeps a shear stress of about 1 GPa, and aged them: it put a vacancy (neutral, and +2) or a proton at each O, or a hydride beside each metal atom, relaxed, undid that and relaxed again, and kept any form that was over 0.04 eV lower with no O–O or metal–metal bond. A wider search can still find lower ones. A sputtered or ALD film isn't made so, and its structure may differ.", "known_errors": "Against PySCF's r²SCAN with all electrons in 11 small molecules, the gradients at In, Ga and Zn were on average 10 to 12% too small with the usual potentials, and 2 to 4% with semicore ones, which free the next s and p shells. With either they were about 4% too small at O, and 3% too large at H. In four cells of amorphous InGaZnO₄, semicore potentials raised In's by 10%, Ga's by 9% and Zn's by 4%. No value here is corrected for that. In five defects' cells with the usual potentials, a cutoff of 600 eV or four k-points moved an element's in r²SCAN by under 1% on average. No larger cell was tried, and no second code has repeated a film.", "lab_check": "Against seven measured couplings of Zn, Ga and O in crystalline oxides and hydroxides, r²SCAN's median miss was 20%, which misses our bar of 15%, LAK's 20% and HSE06's 18%. r²SCAN's were 20 to 26% too small at three Ga, 43% at the one Zn, and up to 17% too large at three O. With semicore potentials, which we tried afterwards, its median miss was 18%. We found none at In or H, or in a film.", "series": "Quadrupole couplings: added H atoms in amorphous In–Ga–Zn oxide (In:Ga:Zn = 2:1:3)", "cell": {"name": "cell 7, site 80", "atoms_with_no_defect": "In24 Ga12 Zn36 O90", "side_Å": 12.76, "film's_density_g/cm³": 6.06}, "charge": "−1", "hydrogen_is": "H on metal", "atoms_within_4_Å_of_the_defect_or_described_below,_by_their_numbers_in_this_cell,_xyz_in_Å": "H 162: 0.00 0.00 0.00; Ga 33: -1.07 -0.98 0.57; Zn 65: 1.43 1.15 0.47; O 78: 1.58 1.09 -1.55; O 152: 2.18 -0.50 1.41; O 74: -1.62 1.77 -1.26; O 134: -0.13 2.49 1.11; O 80: -1.66 -0.32 2.18; O 147: 1.03 -2.21 -1.39; O 157: -0.41 -2.68 1.01; O 124: -2.60 -1.28 -0.46; Zn 50: -0.84 1.38 2.67; In 16: 1.89 -2.50 0.37; O 101: -0.77 -0.60 -3.01; In 4: 1.25 -0.93 -2.96; Ga 34: -1.34 3.16 -0.11; In 13: 0.15 2.44 -2.42; Zn 68: -2.17 -1.70 -2.33; Zn 64: 1.71 -1.39 3.12; Zn 69: -3.88 0.06 0.03; O 84: 2.67 2.47 1.39", "about_this_form": ["This form came from a search for H on metal, which usually isn't the lowest at this charge: in r²SCAN a hydroxyl beside a metal–metal bond is often lower.", "The film doesn't go back once this defect is undone, so its changes include a lasting rearrangement."], "nuclei": [{"nucleus": "²H of atom 162", "is": "an H on metal", "neighbours_(and_how_many_O_each_metal_has)": "Ga at 1.55 Å (3 O), Zn at 1.89 Å (4 O); nearest O at 2.47 and 2.64 Å", "C_Q_MHz": {"r²SCAN": 0.094, "LAK": 0.097, "HSE06": 0.095}, "η": {"r²SCAN": 0.08, "LAK": 0.07, "HSE06": 0.08}}, {"nucleus": "¹⁷O of atom 147", "is": "the most changed O within 4 Å", "neighbours_(and_how_many_O_each_metal_has)": "Zn at 1.94 Å (5 O), In at 1.98 Å (6 O), In at 2.03 Å (6 O)", "from_the_defect_Å": 2.8, "in_the_perfect_film": "Ga at 1.92 Å (4 O), In at 2.06 Å (5 O), In at 2.08 Å (5 O), Zn at 2.33 Å (5 O)", "moved_from_there_Å": 0.74, "in_the_perfect_film_in_r²SCAN": {"C_Q_MHz": 3.17, "η": 0.77}, "C_Q_MHz": {"r²SCAN": 4.42, "LAK": 4.06, "HSE06": 4.64}, "η": {"r²SCAN": 0.36, "LAK": 0.31, "HSE06": 0.42}}, {"nucleus": "⁷¹Ga of atom 33", "is": "the nearest metal to an H on metal", "neighbours": "O at 1.84, 1.87 and 1.88 Å; H at 1.55 Å; nearest metal Zn at 3.04 Å", "from_the_defect_Å": 1.55, "in_the_perfect_film": "O at 1.78, 1.84, 1.85 and 1.92 Å; nearest metal Zn at 3.04 Å", "moved_from_there_Å": 0.49, "in_the_perfect_film_in_r²SCAN": {"C_Q_MHz": 18.6, "η": 0.79}, "C_Q_MHz": {"r²SCAN": -16.5, "LAK": -16.7, "HSE06": -16.8}, "η": {"r²SCAN": 0.13, "LAK": 0.14, "HSE06": 0.15}}], "other_atoms_within_4_Å": {"columns": "the atom (and its neighbours), its distance from the defect in Å, C_Q in MHz in the perfect film in r²SCAN, the same here in r²SCAN, LAK and HSE06, and η here in r²SCAN", "rows": ["Zn 65 (4 O and 1 H, was 4 O) 1.89 -17.2 13.1 13.4 13.2 0.33", "O 78 (In2Zn2) 2.47 1.46 2.28 2.17 2.34 0.30", "O 152 (InZn3) 2.64 -2.07 -1.79 -1.76 -1.77 0.50", "O 74 (InGaZn) 2.71 3.34 3.15 2.93 3.25 0.63", "O 134 (InGaZn2, was InGaZn) 2.73 -3.93 -2.54 -2.46 -2.60 0.88", "O 80 (Ga2Zn, was GaZn2) 2.76 5.20 5.44 5.13 5.59 0.31", "O 157 (In2GaZn, was InGaZn) 2.90 4.12 2.00 1.93 2.07 0.51", "O 124 (GaZn2) 2.94 4.47 3.59 3.34 3.76 0.46", "Zn 50 (4 O) 3.12 -26.9 20.0 20.3 20.6 0.52", "In 16 (6 O, was 5 O) 3.15 -201 -416 -415 -439 0.23", "O 101 (In2Zn) 3.16 5.27 5.08 4.74 5.32 0.71", "In 4 (6 O, was 5 O) 3.34 -302 296 295 311 0.67", "Ga 34 (4 O) 3.43 9.6 7.8 8.0 8.2 0.41", "In 13 (5 O) 3.44 159 171 167 179 0.75", "Zn 68 (4 O) 3.61 19.5 18.4 18.7 18.8 0.66", "Zn 64 (4 O) 3.82 30.5 30.6 31.2 31.2 0.44", "Zn 69 (3 O) 3.88 51.9 50.8 51.8 51.4 0.07", "O 84 (In2GaZn, was InGaZn) 3.89 4.24 3.30 3.07 3.46 0.48"]}, "run_times": ["r²SCAN ground state, with core levels and field gradients, in VASP, 2 runs (162 to 163 atoms): 465 to 691 s each on 16 vCPUs (Intel Xeon).", "LAK ground state, with core levels and field gradients, in VASP (163 atoms): 834 s on 16 vCPUs (AMD EPYC).", "HSE06 ground state, with core levels and field gradients, in VASP (163 atoms): 2,658 s on 16 vCPUs (AMD EPYC)."]}